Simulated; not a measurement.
{"material": "amorphous Zn₇₂Ge₂₈ oxide", "nominal_atomic_percent": {"Ge": 12.28, "O": 56.14, "Zn": 31.58}, "how_its_cells_were_made": "The learned potential PET-MAD-S 1.6 cooled 6 melts of about 98 atoms (starting temperature 3000 to 3500 K) at 66 to 78 K/ps, with its pressure corrected to DFT's, to 45% of their starting temperature, and then to 300 K in a few ps. VASP, in r²SCAN+rVV10 without spin, then relaxed each glass's atoms and volume at 0 K. Springs kept the hot anions from pairing. So fast a quench leaves more disorder than a real glass has, and the composition may really crystallise or unmix.", "cell": "Number 5 of 6. One cell's values scatter about the glass's.", "atoms_in_the_cell": {"Ge": 12, "O": 55, "Zn": 31}, "structure": {"method": "A learned potential's quench, last relaxed in r²SCAN+rVV10 by our DFT code.", "cubic_cell_side_angstrom": 10.675, "positions_angstrom": {"Ge": [[5.56, 10.14, 5.52], [2.61, 9.48, 1.1], [7.47, 7.24, 8.88], [8.01, 9.07, 3.68], [8.37, 3.21, 3.77], [2.27, 2.16, 1.1], [0.9, 2.21, 3.89], [7.46, 4.42, 1.07], [10.23, 5.91, 1.05], [2.87, 6.07, 7.6], [2.46, 1.08, 8.22], [9.56, 2.81, 7.4]], "O": [[8.04, 3.02, 2.02], [0.31, 5.09, 2.39], [0.98, 1.79, 2.21], [0.21, 9.13, 9.2], [3.77, 2.95, 1.4], [9.34, 1.15, 6.88], [9.37, 10.14, 3.54], [6.53, 0.79, 9.91], [4.08, 7.26, 8.05], [9.04, 2.82, 9.08], [2.95, 0.52, 0.78], [10.15, 9.22, 6.24], [0.79, 1.19, 8.67], [3.02, 4.62, 8.56], [1.16, 0.7, 4.68], [6.71, 5.87, 1.81], [3.82, 8.96, 2.25], [0.67, 6.19, 10.41], [3.99, 5.57, 0.16], [6.95, 9.0, 2.31], [1.41, 7.08, 7.68], [0.26, 6.25, 5.08], [6.19, 8.18, 10.02], [9.87, 2.44, 4.27], [8.41, 4.91, 3.98], [4.89, 8.54, 5.24], [1.91, 3.51, 4.39], [0.33, 3.8, 7.18], [9.4, 0.61, 0.43], [3.0, 1.92, 6.7], [2.91, 5.35, 6.01], [2.02, 8.86, 4.65], [3.83, 1.54, 9.19], [8.53, 3.92, 6.5], [3.03, 8.64, 10.31], [5.94, 5.8, 5.66], [6.53, 5.79, 8.64], [9.0, 6.67, 7.67], [7.25, 10.04, 5.01], [1.35, 3.08, 10.6], [2.55, 10.15, 7.43], [7.02, 8.42, 7.56], [8.14, 7.53, 4.5], [5.87, 3.34, 7.99], [8.93, 4.96, 0.29], [5.56, 0.09, 7.15], [5.35, 4.06, 3.47], [9.43, 7.27, 1.9], [4.6, 0.47, 4.42], [6.33, 3.61, 0.02], [8.68, 7.68, 10.09], [0.97, 9.3, 1.67], [5.95, 1.07, 1.89], [3.39, 6.05, 3.34], [7.3, 2.07, 4.53]], "Zn": [[6.25, 9.89, 8.86], [7.66, 0.92, 0.99], [9.65, 6.4, 3.66], [5.59, 2.15, 3.5], [2.14, 4.87, 10.3], [10.46, 10.39, 7.73], [7.52, 7.6, 1.03], [10.4, 2.02, 10.24], [5.49, 7.36, 6.7], [4.33, 4.86, 1.94], [0.87, 7.93, 5.9], [4.32, 4.98, 4.8], [9.92, 5.36, 6.47], [6.86, 4.68, 6.98], [1.6, 5.41, 3.82], [2.08, 8.75, 8.65], [5.04, 4.59, 9.4], [4.93, 1.62, 0.22], [8.61, 8.15, 6.39], [6.7, 5.78, 3.85], [7.17, 2.49, 9.2], [8.84, 0.73, 5.09], [5.28, 10.1, 2.47], [3.49, 7.88, 3.88], [2.73, 10.61, 5.47], [2.06, 3.57, 6.41], [10.27, 9.63, 0.27], [4.87, 1.87, 7.46], [0.61, 9.77, 3.58], [4.48, 7.32, 10.15], [10.39, 7.21, 9.0]]}}, "density": {"method": "The volume that VASP's r²SCAN+rVV10 gave after the learned potential's quench.", "known_error": "It was 4% from the measured density (root mean square) in 45 oxide glasses and dense films.", "g_per_cm3": 5.16}, "thermal_conductivity": {"method": "Calculated by the harmonic theory of Allen and Feldman, in r²SCAN+rVV10 without spin, by our plane-wave PAW DFT code. That relaxed the cell's atoms again at its volume, to 0.003 eV/Å, and found its force constants by perturbation theory, at 500 eV and Γ. They were interpolated to 4×4×4 wavevectors, with the long-ranged forces of the Born charges. A mode's diffusivity sums its couplings to the others by the heat flux, and we gave that sum's delta function a Gaussian's standard deviation of 0.98 meV, which is four spacings of the lower half of the modes. The modes have Bose–Einstein statistics, and the structure is frozen at every temperature. Anharmonicity, the long free paths of sound waves, any electrons' heat and a film's interfaces are left out.", "known_error": "It usually reads low, and it failed its check on films. For about 55 bulk oxide glasses at room temperature, it gave a median 0.8 of the measured value, and 0.65 to 1.1 for eight in ten. About a quarter of those were measured as diffusivities, which we multiplied by our own heat capacities. For 19 oxide and nitride films the median was 0.8 too, but that range was 0.5 to 1.6, and it predicted the changes between one laboratory's films no better than assuming none. In–Zn and In–Ga–Zn oxides read 0.45 to 0.75, and no oxide of Hf or Zr could be checked. Other temperatures are nearly unchecked, and the cold values can be much lower still, as Si₃N₄'s was at 100 K.", "at_300_k_w_per_m_k": 0.71, "along_x_y_and_z_at_300_k_w_per_m_k": [0.744, 0.669, 0.716], "by_temperature_w_per_m_k": {"100 K": 0.444, "150 K": 0.559, "200 K": 0.63, "250 K": 0.678, "300 K": 0.71, "400 K": 0.749, "500 K": 0.77, "600 K": 0.783}}, "dielectric_response": {"method": "Perturbation theory in r²SCAN+rVV10 by our DFT code, on a shifted 2×2×2 mesh, with the ions' part from the harmonic modes at Γ. One soft mode can dominate that part in a cell.", "known_error": "These weren't themselves checked against measurements. In 356 oxide cells both constants were a median 2% above those of a method in VASP, whose static constant erred by about 25% against measured oxides. That one was 1.6 to 1.8 times too high for five of nine films with much La or Zr, and only 0.4 to 0.6 of the four highest measured constants, those of Nb₂O₅, SrTa₂O₆, LaLuO₃ and a bismuth borate.", "electronic_dielectric_constant": 3.69, "static_dielectric_constant": 12.4, "mean_born_charges_e": {"Ge": 3.25, "O": -1.91, "Zn": 2.14}}, "run_times": ["r²SCAN+rVV10 relaxation, perturbation theory with a field and Allen–Feldman sums in our DFT code (98 atoms): 545 s on 16 vCPUs (AMD EPYC)."]}